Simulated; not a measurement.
{"formula": "Li8Pb3", "space_group": "R-3m", "property": "Seebeck coefficient against doping and temperature", "of": {"carriers": "holes"}, "method": {"name": "Boltzmann equation at a constant relaxation time, on r²SCAN's bands with spin–orbit coupling", "program": "The DFT code and BoltzTraP2 26.3.1", "known_error": "In our tests on six undoped semimetals at 300 K, it had the wrong sign in four, and missed the measured coefficients by 9 to 177 μV/K. In later tests with the DFT code on ScAs and WSi₂, whose bands overlap by over 1 eV, it had the right signs, and missed their small coefficients by up to 7 μV/K. Our only test on a doped crystal whose bands overlap by over 0.1 eV in r²SCAN was Cu₃SbSe₄, which is really a semiconductor, and there it missed measured coefficients by up to 340 μV/K. Our checks add no k-points between the lines that a note describes, so a value can occasionally be off by several times what they show, above all where many bands cross near an edge, as in a supercell."}, "notes": ["Each mass is that of one parabolic band with as many holes and the same conductivity or Seebeck coefficient. Those are of the holes alone, and count the undoped crystal's own among them.", "The values without an axis are for grains of all orientations side by side.", "While one sign of carrier conducts, the coefficient depends on how the relaxation time changes with energy, and not on its length. The second set of values has scattering in proportion to the density of states, which in doped crystals missed measurements by more, nearly always falling short, and sometimes had the wrong sign. Among undoped semimetals it had the measured sign in CoSi, NbP, NbAs, TaAs and ScAs, but on r²SCAN's bands not in Fe₂VAl.", "Doping only moves the Fermi level in the static crystal's bands, which is crude at 10²¹ per cm³. Phonon drag and polarons are left out, and whether the crystal can be so doped or so heated isn't calculated."], "caution": "Some of these results are doubtful; see the notes after them.", "structure": {"cell": {"a": 4.742, "c": 32.027}, "sites": [["Li", "6c", 0, 0, 0.0883], ["Li", "6c", 0, 0, 0.1787], ["Li", "6c", 0, 0, 0.273], ["Li", "6c", 0, 0, 0.362], ["Pb", "3a", 0, 0, 0], ["Pb", "6c", 0, 0, 0.4528]], "relaxed_in": "r²SCAN", "starting_structure": "a measured one from the Crystallography Open Database"}, "values": {"net_doping_per_cm3": [1e+18, 1e+19, 1e+20, 1e+21], "seebeck_coefficient_microvolt_per_K": {"300 K": [2, 2, 2, 1], "600 K": [4, 4, 4, 3], "900 K": [6, 6, 6, 5]}, "seebeck_coefficient_with_scattering_by_density_of_states_microvolt_per_K": {"300 K": [1, 1, 1, -1], "600 K": [-2, -2, -2, -4], "900 K": [-5, -5, -5, -7]}, "seebeck_coefficient_by_axis_microvolt_per_K": {"a": {"300 K": [3, 3, 3, 2], "600 K": [6, 6, 6, 4], "900 K": [9, 9, 9, 6]}, "c": {"300 K": [-6, -6, -6, -3], "600 K": [-9, -9, -9, -5], "900 K": [-9, -9, -9, -5]}}, "conductivity_over_relaxation_time_1e18_per_ohm_m_s": {"300 K": [290, 290, 290, 290], "600 K": [290, 290, 290, 290], "900 K": [290, 290, 290, 290]}, "conductivity_over_relaxation_time_by_axis_1e18_per_ohm_m_s": {"a": {"300 K": [360, 360, 360, 370], "600 K": [360, 360, 360, 370], "900 K": [350, 360, 360, 370]}, "c": {"300 K": [140, 140, 140, 140], "600 K": [150, 150, 140, 140], "900 K": [150, 150, 150, 140]}}, "undoped_seebeck_coefficient_microvolt_per_K": {"300 K": 2, "600 K": 4, "900 K": 6}, "undoped_seebeck_coefficient_with_scattering_by_density_of_states_microvolt_per_K": {"300 K": 1, "600 K": -2, "900 K": -5}, "undoped_seebeck_coefficient_by_axis_microvolt_per_K": {"a": {"300 K": 3, "600 K": 6, "900 K": 9}, "c": {"300 K": -6, "600 K": -9, "900 K": -9}}, "undoped_conductivity_over_relaxation_time_1e18_per_ohm_m_s": {"300 K": 290, "600 K": 290, "900 K": 290}, "undoped_conductivity_over_relaxation_time_by_axis_1e18_per_ohm_m_s": {"a": {"300 K": 360, "600 K": 360, "900 K": 350}, "c": {"300 K": 140, "600 K": 150, "900 K": 150}}, "undoped_carriers_of_each_sign_per_cm3": {"300 K": 3e+21, "600 K": 3e+21, "900 K": 3e+21}, "fermi_level_below_the_valence_band_top_eV": {"300 K": [1.26, 1.26, 1.27, 1.35], "600 K": [1.26, 1.26, 1.27, 1.35], "900 K": [1.26, 1.26, 1.27, 1.35]}, "conductivity_mass_in_electron_masses": {"300 K": [0.57, 0.57, 0.57, 0.61], "600 K": [0.58, 0.58, 0.58, 0.61], "900 K": [0.58, 0.58, 0.59, 0.62]}, "seebeck_mass_in_electron_masses": {"300 K": [0.64, 0.64, 0.64, 0.6], "600 K": [0.63, 0.63, 0.63, 0.62], "900 K": [0.63, 0.63, 0.63, 0.63]}, "highest_power_factor_over_relaxation_time_1e10_W_per_m_K2_s": {"300 K": 0.091, "600 K": 0.41, "900 K": 1.0}, "doping_at_that_power_factor_per_cm3": {"300 K": 1e+17, "600 K": 1e+17, "900 K": 1e+17}, "seebeck_coefficient_at_that_power_factor_microvolt_per_K": {"300 K": 2, "600 K": 4, "900 K": 6}, "overlap_of_these_bands_eV": 2.01}, "ground_state": {"method": "r²SCAN", "program": "dft", "energy_above_hull_meV_per_atom": 0, "magnetic_order": "none"}, "notes_on_the_results": {"notes": ["The undoped crystal's own electrons and holes change the coefficient by 10 μV/K or more up to 10²⁰ per cm³ at 300 K, up to 10²¹ at 600 K and up to 10²¹ at 900 K, and the second set's often at heavier doping and lower temperature too. Those values hang on the overlap, and on giving electrons and holes the same relaxation time. r²SCAN can close a real gap. HSE06 gives these bands no gap.", "The bands have an overlap of 2.01 eV, against an overlap of 2.27 eV without spin–orbit coupling. A narrow gap or an overlap can change much with the method, and these results with it.", "Within 0.3 eV of their top, the valence bands have maxima at Γ (one valley).", "The sums count the calculated bands' states within 1.2 eV of the band edges, with BoltzTraP2's limit on the Fermi function's argument (fd._FD_XMAX) set to 60. For the second set, our script finds the mean squared velocity at each energy in bins of 0.005 meV, on up to eight randomly shifted k-meshes.", "BoltzTraP2 interpolated the bands from 3,577 k-points that symmetry leaves distinct, and misses further points in and around the overlap by about 1 meV. The crystal's lattice planes lie up to 10.7 Å apart, so each k-point near a band edge was put on a line of 16 across the zone, at right angles to those planes. As a check, the sums were repeated with lines of half as many, and with a Fourier series that is smoother from one line to the next, and on a coarser mesh of the interpolated bands, each time with other random shifts. That changes the given tables of Seebeck coefficients and conductivities by 1% or less, with a coefficient's size taken as at least 86 μV/K and at most 500.", "If the real crystal has a gap, even HSE06 may leave it too narrow or closed, since the structure was relaxed without one, which can move the bonds that set it.", "The undoped values hang on the overlap, and the coefficient above all on the assumption that electrons and holes have the same relaxation time. At 600 and 900 K the two sets disagree even in its sign, so the bands alone don't settle it.", "The highest power factor is sought among the dopings of 10¹⁷ to 10²¹ per cm³ that give the coefficient the carriers' own sign, and leave the Fermi level within 0.5 eV of the overlap. At 300, 600 and 900 K it is still rising at one of those limits. At 300, 600 and 900 K its coefficient is under 100 μV/K in size, so the carriers' own conduction of heat would leave a poor thermoelectric."]}, "run_times": {"this_property": ["r²SCAN+SOC single point with band energies, 4 runs (11 atoms, 338 k-points): from 12 s (bands at 32 k-points) to 30 s (bands at 269 k-points) on 16 vCPUs (AMD EPYC), summing to 98 s.", "r²SCAN+SOC single point with band energies, 12 runs (11 atoms, 338 k-points): from 28 s (bands at 237 k-points) to 3.1 min (bands at 238 k-points) on 16 vCPUs (Intel Xeon), summing to 14 min.", "BoltzTraP2, band interpolation and Boltzmann transport, 2 runs (11 atoms, 11 bands, 3,577 irreducible k-points): 2.9 to 4.1 min each on 16 vCPUs (AMD EPYC).", "BoltzTraP2, band interpolation and Boltzmann transport, 2 runs (11 atoms, 11 bands): 2.1 min (3,577 irreducible k-points) and 2.4 min (2,753 irreducible k-points) on 4 vCPUs (AMD EPYC).", "BoltzTraP2, band interpolation and search for valleys (11 atoms, 11 bands, 730 irreducible k-points): 20 s on 4 vCPUs (Intel Xeon).", "Together these used 6.4 vCPU-hours."]}}